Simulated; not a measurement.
{"formula": "Mg2SiO4", "space_group": "Cmc2_1", "property": "second-order optical susceptibility", "method": {"name": "r²SCAN perturbation theory to third order, for the electrons at low frequency with the ions held", "program": "The DFT code, with our own scripts for the figures over directions", "known_error": "In our tests on 17 crystals with gaps over 1.5 eV in r²SCAN, a main entry was typically 15% from the one measured with infrared light and at worst 3 times it, in NaNO₂, and small entries were far rougher."}, "notes": ["The response has local fields but no excitons, and keeps r²SCAN's own gap, which is about 5.7 eV on its k-mesh, though a mesh can miss the band edges.", "d is half of χ⁽²⁾, in Voigt's notation with x, y and z along a, b and c. Symmetry, and Kleinman's at low frequency, gives the entries that aren't listed, and all change sign in the inverted crystal.", "A powder's d is Kurtz and Perry's root mean square over orientations, which ignores phase matching. The largest d is a size, without its sign.", "Miller's ratio is the powder's d over the cube of the mean linear susceptibility.", "The remaining notes are on the crystal's structure and ground state.", "The gap in r²SCAN is typically 20 to 30% too narrow, by our tests."], "structure": {"cell": {"a": 2.765, "b": 9.376, "c": 9.366}, "sites": [["Mg", "4a", 0, 0.1091, 0], ["Mg", "4a", 0, 0.3613, 0.169], ["Si", "4a", 0, 0.373, 0.8143], ["O", "4a", 0, 0.0061, 0.253], ["O", "4a", 0, 0.2477, 0.361], ["O", "4a", 0, 0.2946, 0.642], ["O", "4a", 0, 0.4548, 0.9776]], "relaxed_in": "r²SCAN", "starting_structure": "a calculated one from the Materials Project"}, "values": {"powder_d_pm_per_V": 0.17, "largest_d_with_pump_and_harmonic_polarised_alike_pm_per_V": 0.27, "light_polarised_for_that_d": "at θ = 53° from z and φ = 0° from x", "d_pm_per_V": {"d31": -0.23, "d32": -0.09, "d33": -0.05}, "refractive_indices_for_light_polarised": {"along a": 1.778, "along b": 1.749, "along c": 1.742}, "miller_ratio_pm_per_V": 0.019}, "measured": ["Measured on Mg2SiO4 (orthorhombic, Pnma): refractive index 1.65 (at 589 nm).", "Measured on Mg2SiO4 (forsterite, Pnma): refractive index 1.66 (at 589 nm).", "Measured on Mg2SiO4 (olivine): refractive index 1.651 (at 589 nm, mean index)."], "ground_state": {"method": "r²SCAN", "program": "dft", "energy_above_hull_meV_per_atom": 208, "magnetic_order": "none"}, "notes_on_the_results": {"notes": ["The remaining notes are on the crystal's structure and ground state.", "The crystal lies 208 meV per atom above another structure of this formula, a measured one (COD 9014297) in space group Pnma."]}, "run_times": {"this_property": ["r²SCAN DFPT Raman tensors and χ⁽²⁾ with their ground state (14 atoms, 24 k-points, 162-point k-mesh for the density and further k-points of its own for the field's response): 42 s on 16 vCPUs (AMD EPYC)."]}}